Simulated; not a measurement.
{"material": "amorphous SiO₂/largely crystalline HfO₂ with an oxide layer of 75% Al and 25% Li", "family": "dipole layers between amorphous silica and largely crystalline hafnia", "design": {"dopant": "Al", "codopant": "Li", "share": 25}, "added_cations_1e14_per_cm2": {"Al": 5.44, "Li": 1.81}, "method": "Learned potentials made this structure. NEP89 quenched the two films, and PET-MAD relaxed them, and then, with every mass set to 25 u, melted the middle of the stack at 5000 K, held it at 3200 K for 4.5 ps, cooled it to 1400 K in 9 ps and then to 100 K, and relaxed it. r²SCAN at 500 eV (PAW, Γ point, dipole correction) then relaxed it for up to 12 steps, towards 0.12 eV/Å. Atoms tagged 0 stayed where the potentials put them, and those tagged 2 moved as one body. The undoped stacks' and crystalline oxides' values were calculated beforehand in the DFT code, with the same PAW files. A threshold shift is the vacuum step of a blank, which is the same stack with a layer of HfO₂, less this stack's.", "check_against_measurements": "This method missed its check: for six elements, differences between mean shifts were 0.32 V off, where 0.25 was allowed and predicting no change gives 0.44. That supports a large change's direction, and not its size. The other quantities are unchecked. Measured with Al alone, in other stacks: +40 mV for each 10¹⁴/cm² (Suarez-Segovia et al., IEEE Electron Device Letters), and +0.12 V for 0.56 nm of its oxide (Zheng et al., IEEE Transactions on Electron Devices, 2022). No measured shift was compared for Li.", "limits": "There is no silicon channel, gate metal or fixed charge, and the layer was put at the interface by hand. The potentials have no explicit long-range electrostatics. PET-MAD's energies favour large dipoles more than r²SCAN's do, so it probably exaggerates differences between layers. The slab's free faces can set its gap. The melt's height is fixed by an assumed volume for each oxide, which the added thickness mostly repeats.", "note": "This is one small glass. Its step scatters from glass to glass by 0.6 to 1.2 V, depending on the layer, so only the mean of many is a prediction. A state's shares are as the DFT code divides it among the atoms, and another division would give other shares.", "zero_of_the_shifts": "The blank only adds HfO₂ to HfO₂, which should shift nothing, yet its vacuum step lies 0.26 ± 0.05 V from that of the stack with no layer, for an unknown cause. So the zero of these shifts is unsure by about that much, and those from the blank were mostly more negative than the measured ones.", "threshold_shift_of_all_cells_V": {"mean": -0.305, "standard_error": 0.081, "cells": 128, "mean_from_the_stack_with_no_layer": -0.041}, "r2SCAN": {"vacuum_step_hafnia_less_silica_eV": -1.994, "slab_gap_eV": 3.701, "highest_filled_state_shares": {"Si": 0.01, "O": 0.94, "Hf": 0.02, "Al": 0.03, "Li": 0.01}, "lowest_empty_state_shares": {"Si": 0.0, "O": 0.4, "Hf": 0.6, "Al": 0.0, "Li": 0.0}, "threshold_shift_V": 0.621, "largest_force_left_eV_per_angstrom": 0.073, "dopants": {"Al": {"effective_coordination_number": 4.28, "oxygen_bond_angstrom": 1.815, "share_of_its_oxygens_on_Si": 0.23, "share_of_its_oxygens_on_Hf": 0.73}, "Li": {"effective_coordination_number": 3.14, "oxygen_bond_angstrom": 2.043, "share_of_its_oxygens_on_Si": 0.29, "share_of_its_oxygens_on_Hf": 0.71}}, "Si_O_Si_bridges": 43, "oxygens_on_one_Si": 10, "O_O_bonds": 0}, "structure_from_the_learned_potentials": {"cell_angstrom": [10.5, 10.5, 28.0], "elements": "Si Si Si O Si O Si O O O O Si Si Si Si O O Si O Si Si O O Si O Si O O Si O O Si O Si O Si Si O Si Si Si O O O O O O O O Si O O O O Si O O O O O O O O O O O O O O O O O O Hf Hf O O O O O O O O O Hf O O O O O O O O Hf O O O Hf O Hf O O Hf O Hf Hf Hf O O O Hf O O Hf Hf O O Hf O O Hf Hf O O O Hf Hf O O Hf Hf O Hf O O O O Hf Hf O O Hf O O O Al Al Al Li Al O Al O O O O O Li O O O Al", "tags": "101111000111011101011101101001101000010001110000010101001001000001010111211112112111222122212111221211221122222222112222112121111211212112121221111111111111111111", "positions_angstrom": [[2.462, 6.466, 11.54], [4.583, 10.281, 6.104], [7.181, 7.073, 10.789], [1.048, 1.442, 11.222], [9.399, 8.706, 11.751], [8.316, 3.83, 10.034], [7.96, 3.932, 8.49], [3.571, 0.845, 5.346], [2.392, 4.998, 7.608], [3.862, 6.139, 12.288], [6.015, 7.032, 9.638], [9.652, 3.317, 15.343], [2.43, 1.911, 5.863], [5.184, 5.278, 12.013], [5.012, 2.882, 10.487], [3.045, 0.585, 9.819], [4.439, 0.126, 7.707], [1.484, 4.993, 13.852], [9.932, 1.533, 7.362], [7.848, 3.172, 11.433], [9.945, 1.094, 11.151], [1.977, 7.885, 12.086], [4.771, 2.489, 8.885], [2.666, 1.122, 11.324], [6.44, 2.337, 11.083], [3.667, 1.329, 8.509], [2.817, 6.411, 9.932], [2.744, 3.464, 5.435], [8.448, 7.494, 6.661], [7.7, 4.324, 12.486], [5.296, 4.188, 13.2], [3.612, 7.319, 6.391], [2.643, 3.99, 14.305], [7.721, 10.218, 5.923], [0.664, 5.128, 5.742], [2.115, 6.365, 8.44], [6.062, 6.389, 8.13], [3.945, 9.978, 16.792], [2.249, 4.91, 5.983], [8.604, 1.15, 8.216], [9.87, 1.815, 5.759], [5.108, 4.502, 10.589], [10.202, 8.32, 10.388], [8.502, 6.426, 10.047], [9.361, 3.34, 5.421], [0.924, 1.578, 5.294], [7.606, 2.42, 8.031], [9.434, 7.773, 7.939], [8.337, 8.736, 5.62], [9.811, 7.144, 9.356], [4.711, 6.505, 7.269], [3.703, 2.415, 11.376], [7.852, 10.403, 7.535], [7.794, 8.432, 11.464], [9.651, 4.77, 6.165], [9.295, 4.494, 7.737], [0.574, 6.234, 8.985], [6.132, 10.405, 5.577], [3.072, 6.178, 5.335], [1.829, 6.505, 14.477], [4.128, 8.732, 5.805], [7.008, 7.414, 7.355], [8.808, 6.131, 5.83], [6.715, 4.896, 8.119], [2.352, 7.602, 7.401], [1.435, 5.301, 12.242], [8.712, 0.802, 5.179], [3.007, 0.223, 12.645], [2.51, 1.845, 7.49], [9.223, 0.876, 9.694], [6.372, 6.418, 12.056], [9.078, 2.222, 11.904], [8.649, 1.716, 22.747], [0.275, 8.786, 17.413], [5.616, 8.772, 17.157], [9.79, 5.151, 19.186], [9.691, 10.267, 12.041], [8.619, 3.466, 20.793], [7.421, 1.641, 19.231], [10.374, 1.876, 15.507], [0.964, 8.702, 22.821], [4.501, 5.198, 19.108], [8.102, 6.181, 14.618], [1.678, 7.075, 16.994], [4.773, 5.204, 21.277], [8.652, 8.708, 22.757], [8.616, 10.455, 20.801], [1.448, 10.445, 17.187], [5.893, 3.457, 20.981], [3.403, 1.708, 22.759], [8.622, 6.966, 20.792], [1.924, 8.686, 18.93], [0.649, 6.96, 20.992], [8.336, 3.519, 18.737], [0.134, 4.48, 14.66], [6.454, 0.115, 17.488], [3.405, 8.699, 22.747], [7.363, 6.957, 22.374], [9.874, 2.081, 19.117], [10.029, 5.212, 21.279], [4.112, 3.734, 16.939], [7.187, 8.358, 18.599], [7.358, 3.462, 22.374], [3.37, 6.937, 20.799], [5.692, 5.072, 17.402], [3.042, 10.373, 18.595], [10.029, 8.707, 21.29], [3.364, 10.461, 20.803], [3.364, 3.448, 20.794], [3.403, 5.195, 22.753], [10.03, 1.709, 21.286], [0.962, 1.71, 22.816], [0.96, 5.21, 22.811], [7.36, 10.459, 22.381], [3.096, 7.035, 18.721], [9.479, 3.821, 16.965], [0.641, 3.459, 20.995], [2.114, 10.455, 22.391], [6.214, 8.705, 22.805], [0.642, 10.457, 21.008], [8.099, 10.208, 18.78], [4.411, 3.433, 14.861], [6.208, 5.208, 22.803], [4.434, 1.476, 14.854], [8.65, 5.216, 22.744], [0.445, 5.309, 17.56], [3.577, 10.194, 14.52], [9.404, 6.838, 17.28], [4.294, 6.934, 16.975], [2.112, 6.951, 22.384], [0.465, 1.686, 17.509], [9.444, 0.058, 17.393], [4.772, 1.709, 21.283], [7.339, 5.508, 18.532], [6.21, 1.714, 22.806], [4.53, 1.701, 19.033], [4.506, 8.699, 19.069], [4.781, 8.703, 21.281], [3.02, 3.492, 18.645], [5.888, 10.458, 20.997], [6.602, 3.249, 17.586], [2.113, 3.455, 22.382], [5.895, 6.954, 20.983], [1.446, 3.535, 17.272], [9.941, 7.941, 13.05], [2.953, 7.517, 15.581], [1.087, 7.996, 13.591], [8.396, 6.989, 18.883], [9.542, 0.054, 15.324], [7.364, 4.678, 14.173], [5.943, 4.827, 15.429], [8.614, 7.419, 15.676], [7.016, 8.162, 15.924], [1.964, 8.969, 14.833], [8.178, 3.246, 14.804], [9.649, 8.617, 19.146], [4.446, 8.385, 14.788], [6.239, 7.412, 14.32], [1.964, 5.324, 18.918], [9.889, 8.651, 15.604], [2.069, 1.683, 18.853], [6.035, 1.687, 18.161]]}, "structure_after_r2SCAN": {"cell_angstrom": [10.5, 10.5, 28.0], "elements": "Si Si Si O Si O Si O O O O Si Si Si Si O O Si O Si Si O O Si O Si O O Si O O Si O Si O Si Si O Si Si Si O O O O O O O O Si O O O O Si O O O O O O O O O O O O O O O O O O Hf Hf O O O O O O O O O Hf O O O O O O O O Hf O O O Hf O Hf O O Hf O Hf Hf Hf O O O Hf O O Hf Hf O O Hf O O Hf Hf O O O Hf Hf O O Hf Hf O Hf O O O O Hf Hf O O Hf O O O Al Al Al Li Al O Al O O O O O Li O O O Al", "tags": "101111000111011101011101101001101000010001110000010101001001000001010111211112112111222122212111221211221122222222112222112121111211212112121221111111111111111111", "positions_angstrom": [[2.476, 6.629, 11.426], [4.583, 10.281, 6.104], [7.197, 7.16, 10.767], [0.961, 1.637, 11.138], [9.409, 8.791, 11.683], [8.396, 3.82, 10.004], [7.96, 3.932, 8.49], [3.571, 0.845, 5.346], [2.392, 4.998, 7.608], [3.827, 6.233, 12.237], [6.037, 7.077, 9.62], [9.5, 3.667, 15.091], [2.43, 1.911, 5.863], [5.145, 5.407, 11.88], [4.972, 2.994, 10.442], [3.003, 0.652, 9.824], [4.439, 0.126, 7.707], [1.409, 5.21, 13.653], [9.932, 1.533, 7.362], [7.828, 3.276, 11.408], [9.888, 1.19, 11.146], [2.052, 8.086, 11.92], [4.771, 2.489, 8.885], [2.572, 1.309, 11.253], [6.396, 2.485, 11.071], [3.667, 1.329, 8.509], [2.9, 6.491, 9.86], [2.744, 3.464, 5.435], [8.448, 7.494, 6.661], [7.747, 4.545, 12.325], [5.341, 4.277, 13.019], [3.612, 7.319, 6.391], [2.52, 4.129, 14.054], [7.721, 10.218, 5.923], [0.664, 5.128, 5.742], [2.115, 6.365, 8.44], [6.062, 6.389, 8.13], [3.863, 10.329, 16.565], [2.249, 4.91, 5.983], [8.604, 1.15, 8.216], [9.87, 1.815, 5.759], [5.062, 4.626, 10.464], [10.197, 8.425, 10.314], [8.524, 6.477, 10.082], [9.361, 3.34, 5.421], [0.924, 1.578, 5.294], [7.606, 2.42, 8.031], [9.434, 7.773, 7.939], [8.337, 8.736, 5.62], [9.824, 7.179, 9.359], [4.711, 6.505, 7.269], [3.624, 2.589, 11.3], [7.852, 10.403, 7.535], [7.798, 8.541, 11.414], [9.651, 4.77, 6.165], [9.295, 4.494, 7.737], [0.596, 6.257, 9.042], [6.132, 10.405, 5.577], [3.072, 6.178, 5.335], [1.851, 6.691, 14.297], [4.128, 8.732, 5.805], [7.008, 7.414, 7.355], [8.808, 6.131, 5.83], [6.715, 4.896, 8.119], [2.352, 7.602, 7.401], [1.366, 5.528, 12.053], [8.712, 0.802, 5.179], [2.859, 0.444, 12.586], [2.51, 1.845, 7.49], [9.165, 0.897, 9.715], [6.317, 6.558, 12.023], [8.968, 2.246, 11.952], [8.538, 2.12, 22.446], [0.181, 9.194, 17.069], [5.554, 9.146, 16.913], [9.67, 5.564, 18.895], [9.74, 10.337, 12.036], [8.508, 3.871, 20.492], [7.306, 2.039, 18.926], [10.249, 2.241, 15.22], [0.854, 9.106, 22.52], [4.387, 5.597, 18.828], [8.013, 6.482, 14.398], [1.575, 7.423, 16.747], [4.663, 5.608, 20.976], [8.542, 9.113, 22.456], [8.505, 10.86, 20.5], [1.378, 10.86, 16.854], [5.782, 3.862, 20.68], [3.292, 2.113, 22.458], [8.511, 7.37, 20.49], [1.811, 9.092, 18.63], [0.538, 7.365, 20.69], [8.216, 3.913, 18.444], [0.007, 4.802, 14.41], [6.374, 0.499, 17.185], [3.294, 9.104, 22.446], [7.252, 7.362, 22.072], [9.764, 2.465, 18.828], [9.918, 5.617, 20.977], [4.013, 4.117, 16.681], [7.099, 8.761, 18.335], [7.247, 3.866, 22.072], [3.259, 7.342, 20.498], [5.584, 5.474, 17.12], [2.928, 10.77, 18.321], [9.918, 9.112, 20.989], [3.253, 10.865, 20.501], [3.254, 3.853, 20.492], [3.292, 5.6, 22.452], [9.919, 2.114, 20.984], [0.852, 2.114, 22.514], [0.849, 5.614, 22.51], [7.25, 10.864, 22.08], [2.969, 7.422, 18.453], [9.392, 4.174, 16.712], [0.53, 3.864, 20.694], [2.003, 10.86, 22.09], [6.103, 9.11, 22.504], [0.532, 10.861, 20.706], [8.02, 10.622, 18.476], [4.31, 3.706, 14.657], [6.097, 5.613, 22.501], [4.378, 1.773, 14.713], [8.539, 5.621, 22.443], [0.352, 5.692, 17.286], [3.49, 10.477, 14.424], [9.325, 7.226, 16.985], [4.184, 7.286, 16.728], [2.002, 7.356, 22.083], [0.362, 2.081, 17.219], [9.373, 0.462, 17.104], [4.662, 2.114, 20.982], [7.241, 5.916, 18.226], [6.1, 2.119, 22.505], [4.433, 2.086, 18.731], [4.4, 9.079, 18.801], [4.67, 9.108, 20.979], [2.906, 3.884, 18.365], [5.778, 10.863, 20.696], [6.488, 3.651, 17.29], [2.002, 3.86, 22.081], [5.784, 7.358, 20.681], [1.36, 3.929, 16.98], [9.986, 7.964, 12.925], [2.919, 7.771, 15.374], [1.13, 8.192, 13.39], [8.317, 7.387, 18.579], [9.408, 0.459, 14.979], [7.223, 5.006, 13.946], [5.755, 5.309, 15.139], [8.522, 7.769, 15.389], [6.921, 8.475, 15.685], [1.89, 9.174, 14.681], [7.987, 3.583, 14.668], [9.558, 9.013, 18.832], [4.389, 8.697, 14.591], [6.098, 7.642, 14.127], [1.843, 5.703, 18.665], [9.721, 9.075, 15.321], [1.952, 2.075, 18.576], [5.93, 2.076, 17.843]]}, "run_times": ["melt and quench of 2 cells with the learned potential PET-MAD, 64 runs (162 atoms): 2,732 to 5,122 s each on 4 vCPUs (AMD EPYC, Intel Xeon).", "r²SCAN relaxation, 128 runs (162 atoms): 128 to 1,038 s each on 16 vCPUs (AMD EPYC, Intel Xeon).", "HSE06 single point, 4 runs (162 atoms): 562 to 957 s each on 16 vCPUs (AMD EPYC, Intel Xeon)."]}